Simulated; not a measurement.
{"formula": "Dy3Pd2Ga9", "space_group": "Immm", "property": "orbital make-up of the electronic states", "method": {"name": "r²SCAN, with Löwdin's projections of the states", "program": "our DFT code", "known_error": "In our tests on 61 crystals, our DFT code and VASP agreed within 0.05 eV on a centre and 1 point on a share nine times in ten, but another choice of orbitals often changes a share by 10 to 60% of itself, and typically moves a centre by 0.1 eV, or by 0.3 for an early metal's d and 0.7 for a metal's p."}, "notes": ["Our DFT code projects the states on free atoms' orbitals, made orthogonal by Löwdin's method, and our own script averages over energy, so counts and shares are approximate.", "A shell's centre is the mean energy of the middle 80% of its filled states, over all its element's atoms, and its marks are the means around their 10% and 90% points. Its count includes its share of the bonds, so a formally empty shell has one too.", "Energies are from the Fermi level, and states are counted down to −12 eV, or −17 for Dy 5d, Ga 4s and Ga 4p. A shell may have gaps between its marks, so its centre is a mean and needn't be a level. Weight in a distant band can pull a mark far out, and the centre too.", "Densities of states are of both spins, and are converged to about 5%, except beside narrow peaks and in dips. Those at the Fermi level are averaged over about 0.1 eV, so beside a steep edge they take in its tail.", "The rest of the states lies in shells that aren't named, such as most elements' outer s, or in no orbital, as between the atoms. Most metals' empty p shells aren't projected on, so their neighbours' counts and shares take in part of that weight.", "The d shell of Dy is wide enough to take in part of the neighbours' states, so its weight in the filled states and at the Fermi level can be too high.", "The remaining notes are on the crystal's structure and ground state.", "Dy is calculated as trivalent, with its 4f electrons held in the core, so their moment and levels are left out. Its PAW file is pslibrary's, regenerated with an added f projector that was set by agreement with VASP."], "values": {"filled_shells": {"Dy 5d": {"electrons_per_atom": 2.2, "centre_eV": -3.06, "lower_mark_eV": -7.9, "upper_mark_eV": -0.7}, "Pd 4d": {"electrons_per_atom": 9.2, "centre_eV": -3.95, "lower_mark_eV": -5.5, "upper_mark_eV": -2.3}, "Ga 4s": {"electrons_per_atom": 1.0, "centre_eV": -7.49, "lower_mark_eV": -10.4, "upper_mark_eV": -2.9}, "Ga 4p": {"electrons_per_atom": 2.2, "centre_eV": -3.92, "lower_mark_eV": -8.5, "upper_mark_eV": -1.2}}, "states_at_the_fermi_level_per_eV_per_atom": 0.17, "mean_states_per_eV_per_atom_in_ranges_from_the_fermi_level": {"−1.5 to 0 eV": 0.28, "−0.3 to 0 eV": 0.16, "0 to 0.3 eV": 0.26, "0 to 1.5 eV": 0.41}, "shares_at_the_fermi_level_percent": {"Dy 5d": 38, "Ga 4p": 34, "Ga 4s": 12, "Pd 4d": 11, "the rest": 5}, "states_at_the_fermi_level_per_eV_per_atom_of_its_element": {"Dy 5d": 0.31, "Pd 4d": 0.13, "Ga 4s": 0.032, "Ga 4p": 0.092}}, "structure": {"cell": {"a": 4.244, "b": 9.424, "c": 12.482}, "sites": [["Dy", "2a", 0, 0, 0], ["Dy", "4i", 0, 0, 0.3028], ["Pd", "4h", 0, 0.1892, 0.5], ["Ga", "2d", 0.5, 0, 0.5], ["Ga", "8l", 0, 0.2808, 0.138], ["Ga", "8l", 0, 0.3672, 0.3431]], "relaxed_in": "r²SCAN", "starting_structure": "a calculated one from the Materials Project"}, "ground_state": {"method": "r²SCAN", "program": "our DFT code", "energy_above_hull_meV_per_atom": 0, "magnetic_order_without_4f_moments": "none"}, "notes_on_the_results": {"notes": ["Within 1.5 eV of the Fermi level the density of states, per eV and atom and averaged over about 0.1 eV, is highest (0.57) at +0.50 eV. Within 1.5 eV of the Fermi level it is lowest (0.15) at −0.15 eV."]}, "run_times": {"this_property": ["Our DFT code, r²SCAN single point with density of states (14 atoms, 9×9×9 k-mesh, 17×17×17 k-mesh for the density of states): 1.9 min on 16 vCPUs (AMD EPYC)."]}}